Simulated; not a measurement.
{"formula": "ClF", "space_group": "P2_1/c", "property": "orbital make-up of the electronic states", "method": {"name": "r²SCAN+rVV10, with Löwdin's projections of the states", "program": "our DFT code", "known_error": "In our tests on 61 crystals, our DFT code and VASP agreed within 0.05 eV on a centre and 1 point on a share nine times in ten, but another choice of orbitals often changes a share by 10 to 60% of itself, and typically moves a centre by 0.1 eV, or by 0.3 for an early metal's d and 0.7 for a metal's p."}, "notes": ["Our DFT code projects the states on free atoms' orbitals, made orthogonal by Löwdin's method, and our own script averages over energy, so counts and shares are approximate.", "A shell's centre is the mean energy of the middle 80% of its filled states, over all its element's atoms, and its marks are the means around their 10% and 90% points. Its count includes its share of the bonds, so a formally empty shell has one too.", "What a shell has below the lowest energy that is counted, as in the 2s bands of N, O and F, is left out, so its count can be short.", "Energies are from the valence-band top, and states are counted down to −12 eV. A shell may have gaps between its marks, so its centre is a mean and needn't be a level. Weight in a distant band can pull a mark far out, and the centre too.", "The shares of the highest filled and the lowest empty state are means over any states that are degenerate with them. Those within 0.3 eV can differ, since a flatter band nearby can outweigh that state.", "The rest of the states lies in shells that aren't named, such as most elements' outer s, or in no orbital, as between the atoms.", "The remaining notes are on the crystal's structure and ground state.", "In a crystal of molecules, the gap in r²SCAN+rVV10 was typically 35 to 45% narrower than by G₀W₀ in our tests."], "values": {"filled_shells": {"Cl 3p": {"electrons_per_atom": 4.5, "centre_eV": -2.36, "lower_mark_eV": -6.3, "upper_mark_eV": -0.3}, "F 2p": {"electrons_per_atom": 5.1, "centre_eV": -3.98, "lower_mark_eV": -6.5, "upper_mark_eV": -0.8}}, "shares_within_0.3_eV_of_the_valence_band_top_percent": {"Cl 3p": 76, "F 2p": 23}, "shares_within_0.3_eV_of_the_conduction_band_bottom_percent": {"Cl 3p": 69, "F 2p": 21, "the rest": 10}, "shares_of_the_highest_filled_state_percent": {"Cl 3p": 79, "F 2p": 21}, "shares_of_the_lowest_empty_state_percent": {"Cl 3p": 70, "F 2p": 20, "the rest": 11}}, "structure": {"cell": {"a": 6.153, "b": 3.767, "c": 6.318, "beta": 104.59}, "sites": [["Cl", "4e", 0.1637, 0.007, 0.2923], ["F", "4e", 0.382, 0.2174, 0.8503]], "relaxed_in": "r²SCAN+rVV10", "starting_structure": "a calculated one from the Materials Project"}, "ground_state": {"method": "r²SCAN+rVV10", "program": "our DFT code", "energy_above_hull_meV_per_atom": 65, "magnetic_order": "none"}, "notes_on_the_results": {"notes": ["The remaining notes are on the crystal's structure and ground state.", "Another structure of this formula, one from Alexandria in space group P2_12_12_1, lies 7 meV per atom below the crystal."]}, "run_times": {"this_property": ["Our DFT code, r²SCAN+rVV10 single point with density of states (8 atoms, 140 k-points, 1,350-point k-mesh for the density of states): 11 s on 16 vCPUs (AMD EPYC)."]}}